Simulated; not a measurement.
{"formula": "SrMn3(PO4)3", "space_group": "Imma", "property": "magnetic ordering temperature, exchange couplings and magnons", "method": {"name": "r²SCAN+U (U = 1.7 eV on Mn) fit to collinear orders' energies, with a classical Monte Carlo", "program": "The DFT code and UppASD 6.0.2", "known_error": "On oxides and fluorides with a U it was mostly too low, and came within a quarter of the measured ordering temperature for 7 of 9 in our first test but only 1 of 11 in a second, where it gave 0.1 to 2 times the measured one, and it was far too high for a ferromagnetic iodide."}, "notes": ["The couplings are from the energies of collinear orders, with the relaxed crystal held. 21 runs were made, in cells of up to 76 atoms. The k-meshes have 24 to 45 points.", "The magnons are from linear spin-wave theory without anisotropy.", "The Curie–Weiss temperature is much rougher than an ordering temperature, and can have the wrong sign where couplings compete.", "A coupling's neighbours are the number of such pairs that an atom of its first site has, on average.", "With a U the couplings and magnons may still be too strong. Classical spins order too low, which can hide that in the temperature.", "An element's sites are numbered as they come in the structure.", "The remaining notes are on the crystal's structure and ground state.", "In our tests on oxides of divalent Mn or Ni, the gap in r²SCAN with a U was mostly too narrow, by up to 1.8 eV.", "r²SCAN+U can choose the wrong magnetic order, or give one to a crystal that really has none."], "structure": {"cell": {"a": 10.303, "b": 13.914, "c": 6.633}, "sites": [["Sr", "4e", 0, 0.25, 0.3948], ["Mn", "4a", 0, 0, 0], ["Mn", "8g", 0.25, 0.6323, 0.25], ["P", "4e", 0, 0.25, 0.9087], ["P", "8g", 0.25, 0.0734, 0.25], ["O", "8h", 0, 0.1604, 0.0411], ["O", "8i", 0.1173, 0.25, 0.7614], ["O", "16j", 0.1387, -0.0006, 0.1983], ["O", "16j", 0.2053, 0.1338, 0.4279]], "relaxed_in": "r²SCAN+U (U = 1.7 eV on Mn)", "starting_structure": "a measured one from the Crystallography Open Database"}, "values": {"neel_temperature_K": 36, "mean_field_temperature_K": 66, "curie_weiss_temperature_K": 38, "model_keeps_the_order": true, "magnon_bandwidth_meV": 15, "fastest_magnon_speed_km_per_s": 0.73, "slowest_magnon_speed_km_per_s": 0.33, "mean_spins_with_what_they_induce_μB": {"Mn1": 4.0, "Mn2": 5.0}, "chief_couplings": [{"pair": "Mn2–Mn2", "distance_Å": 3.28, "neighbours": 1, "spins": "opposed", "J_meV": -0.35}, {"pair": "Mn2–Mn2", "distance_Å": 4.95, "neighbours": 2, "spins": "parallel", "J_meV": -0.27}, {"pair": "Mn2–Mn2", "distance_Å": 5.15, "neighbours": 2, "spins": "parallel", "J_meV": -0.24}, {"pair": "Mn2–Mn2", "distance_Å": 6.63, "neighbours": 2, "spins": "parallel", "J_meV": -0.31}, {"pair": "Mn2–Mn2", "distance_Å": 7.15, "neighbours": 2, "spins": "parallel", "J_meV": -0.11}, {"pair": "Mn1–Mn2", "distance_Å": 3.57, "neighbours": 4, "spins": "parallel", "J_meV": 4.71}, {"pair": "Mn1–Mn2", "distance_Å": 5.9, "neighbours": 4, "spins": "parallel", "J_meV": -0.05}, {"pair": "Mn1–Mn2", "distance_Å": 5.96, "neighbours": 4, "spins": "opposed", "J_meV": 0.05}, {"pair": "Mn1–Mn1", "distance_Å": 6.13, "neighbours": 4, "spins": "parallel", "J_meV": 0.96}, {"pair": "Mn1–Mn1", "distance_Å": 6.96, "neighbours": 2, "spins": "opposed", "J_meV": -1.97}]}, "ground_state": {"method": "r²SCAN+U", "program": "dft", "energy_above_hull_meV_per_atom": 0, "magnetic_order": "antiferromagnetic"}, "notes_on_the_results": {"notes": ["They are fitted to E = −Σ J e·e over pairs of unit vectors, so a positive J favours parallel spins. There are 14 couplings, out to 7.4 Å, which take in those of longer bonds. Of the couplings, 4 are too small to tell from none, and taken as none. The fit misses the energies by 0.04 meV per spin, where those energies span 14 meV per spin.", "All of one atom's couplings add up to: Mn1 +26.2, Mn2 +7.70 meV. In such a sum each counts as positive where it favours this order. In the model, parallel spins lie 1.4 meV per spin above this order, with the structure held.", "In the model this order is stable against every small turn, so no spiral, canting or other order lies lower.", "With the same couplings, quantum spins that all had one S would have mean-field and Curie–Weiss temperatures (S + 1)/S times as large as these classical ones. But the model's moments differ in size, and if the real spins do too, no such factor holds."]}, "run_times": {"this_property": ["r²SCAN+U single point, 21 runs (spin-polarised): from 18 s (38 atoms, 45 k-points) to 1.8 min (76 atoms, 30 k-points) on 16 vCPUs (AMD EPYC), summing to 19 min.", "UppASD, classical Heisenberg Monte Carlo temperature scan with the model's ground state and spin waves (12 spins and 96 couplings per cell, supercells of some thousands of spins): 41 s on 16 vCPUs (AMD EPYC).", "Together these used 5.1 vCPU-hours."]}}